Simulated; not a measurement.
{"formula": "ZnO", "space_group": "P6_3mc", "property": "the phonon spectrum, its stability, and the vibrational entropy and zero-point energy", "method": {"name": "harmonic phonons, starting from the crystal as relaxed in r²SCAN", "program": "dft", "settings": {"functional": "PBEsol"}, "run_in": "PBEsol", "as_run": ["The crystal was first relaxed again in that method, from 11.81 to 11.78 Å³ per atom.", "The LO–TO splitting is from Born charges and ε∞ found by perturbation theory with PBEsol."], "by_quantity": ["standard entropy: PBEsol, harmonic, at 298 K, on the crystal relaxed again in that", "heat capacity: PBEsol, harmonic, at constant volume, at 298 K, on the crystal relaxed again in that", "highest phonon at Γ without LO–TO splitting: PBEsol, harmonic, on the crystal relaxed again in that"], "in_general": "Force constants come from frozen waves, after relaxing the crystal again if the functional is another, and the LO–TO splitting from Born charges. Anharmonicity is left out, so a structure that heat keeps stable can have imaginary modes. Soft modes depend strongly on the cell, and therefore on the functional. Nine in ten simple crystals' entropies lie within 6% of measured ones (76 tests; CRC Handbook; Robie and Hemingway, 1995). The DFT code gives the forces and Born charges. Our own scripts find the force constants and frequencies at the calculated wavevectors. phonopy interpolates between them, and the scripts sum over its modes."}, "notes": ["Harmonic phonons with PBEsol, by frozen waves at 8 distinct wavevectors, interpolated by phonopy from a superlattice that is at least 10 Å across. The crystal was first relaxed again in that method, from 11.81 to 11.78 Å³ per atom. The LO–TO splitting is from Born charges and ε∞ found by perturbation theory with PBEsol.", "Dispersion: every mode's frequency in cm⁻¹ along three lines from Γ, in the reciprocal axes of the conventional cell, up to the wave that doubles the primitive cell. A point with * is interpolated. At ζ = 0 the modes have the field of a long wave along that line."], "values": {"has_no_imaginary_phonon_by_PBEsol": true, "lowest_optical_phonon_at_Γ_(negative_if_imaginary)_by_PBEsol_in_cm⁻¹": 89, "highest_phonon_at_Γ_without_the_LO_shift_by_PBEsol_in_cm⁻¹": 531, "lowest_phonon_among_the_waves_that_double_the_cell_(negative_if_imaginary)_by_PBEsol_in_cm⁻¹": 67, "most_imaginary_phonon_(negative_or_0_if_there_is_none)_by_PBEsol_in_cm⁻¹": 0, "top_of_the_phonon_spectrum_by_PBEsol_in_cm⁻¹": 544, "mean_phonon_frequency_by_PBEsol_in_cm⁻¹": 311, "ratio_of_the_lowest_phonon_gap's_upper_edge_to_its_lower_(1_if_there_is_no_gap)_by_PBEsol": 1.42, "zero-point_energy_by_PBEsol_in_meV_per_atom": 57.8, "vibrational_entropy_at_298_K_by_PBEsol_in_J/(K·mol_of_atoms)": 22.6, "harmonic_heat_capacity_at_298_K_by_PBEsol_in_J/(K·mol_of_atoms)": 20.1}, "structure": {"cell": {"a": 3.236, "c": 5.21}, "sites": [["Zn", "2b", "1/3", "2/3", 0], ["O", "2b", "1/3", "2/3", 0.3798]], "relaxed_in": "r²SCAN", "starting_structure": "a measured one from the Crystallography Open Database"}, "notes_on_the_results": {"notes": ["Structure in PBEsol: {\"group\": \"P6_3mc\", \"cell\": {\"a\": 3.23, \"c\": 5.214}, \"sites\": [[\"Zn\", \"2b\", \"1/3\", \"2/3\", 0], [\"O\", \"2b\", \"1/3\", \"2/3\", 0.3789]]} Neighbours: Zn has 4 O (3 at 1.97 and 1 at 1.98 Å) [ZnO₄ tetrahedron]. O has 4 Zn (3 at 1.97 and 1 at 1.98 Å). The shortest Zn–Zn distance is 3.21 Å.", "Stability: no mode is imaginary at the wavevectors that were calculated, and the interpolation finds none between them, though it can miss a weak instability to a uniform strain.", "At Γ the optical modes are at 89 (×2), 252, 370, 390 (×2), 421 (×2) and 531 cm⁻¹. That is without the field of a longitudinal wave, with which the highest is 537 cm⁻¹. The whole spectrum's top is 544 cm⁻¹.", "On the zone's boundary, where a wave doubles the cell, the lowest mode at each point is 67 cm⁻¹ at A, 84 cm⁻¹ at M and 106 cm⁻¹ at L. The softest has 83% of its kinetic energy on Zn and 17% on O, and moves the atoms mostly perpendicular to c. Zn moves furthest.", "Branches, with each element's share of their kinetic energy: 6 from 0 to 261 cm⁻¹ (91% Zn); 6 from 370 to 544 cm⁻¹ (91% O). The gap between them is 109 cm⁻¹ wide, and the frequency of its upper edge is 1.42 times that of its lower edge.", "The mean frequency is 311 cm⁻¹. By element it is 180 for Zn and 441 for O. At 298 K the root-mean-square displacement along one axis, averaged over all directions, is 0.089 Å for Zn and 0.086 Å for O.", "The zero-point energy is 57.8 meV per atom, and the vibrational free energy, with it, is 25 meV per atom at 298 K, −72 at 600 K and −257 at 1000 K. At 298 K the entropy is 22.6 and the heat capacity at constant volume 20.1 J/(K·mol of atoms), which is 81% of 3R. These leave out anharmonicity and thermal expansion.", "Along (ζ, 0, 0), ζ = 0: 0 (×3), 89 (×2), 252, 370, 390, 421 (×2), 531, 537; ζ = 1/8*: 36, 38, 87, 95, 120, 246, 376, 396, 429, 444, 526, 540; ζ = 1/4: 64, 74, 113, 156, 163, 237, 394, 409, 447, 484, 514, 544; ζ = 3/8*: 79, 104, 125, 165, 211, 243, 416, 420, 462, 494, 512, 540; ζ = 1/2: 84, 119, 127, 160, 229, 251, 426, 430, 468, 483, 522, 532.", "Along (ζ, ζ, 0), ζ = 0: as above; ζ = 1/6*: 83, 89, 130, 158, 173, 236, 400, 425, 457, 489, 509, 540; ζ = 1/4: 116, 121, 157, 157, 214, 237, 429, 453, 482, 487, 506, 529; ζ = 1/3*: 134, 140 (×2), 169, 229 (×2), 457 (×2), 469, 509 (×2), 514; ζ = 1/2: 84, 119, 127, 160, 229, 251, 426, 430, 468, 483, 522, 532.", "Along (0, 0, ζ), ζ = 0: 0 (×3), 89 (×2), 252, 390 (×2), 421 (×2), 529, 531; ζ = 1/8*: 20 (×2), 51, 87 (×2), 247, 391 (×2), 420 (×2), 530, 532; ζ = 1/4*: 38 (×2), 84 (×2), 100, 233, 394 (×2), 417 (×2), 532, 534; ζ = 3/8*: 54 (×2), 77 (×2), 144, 211, 399 (×2), 412 (×2), 534, 535; ζ = 1/2: 67 (×4), 181 (×2), 406 (×4), 536 (×2)."]}, "run_times": {"this_calculation": ["PBEsol single point, 8 runs (4 atoms): from 1 s (245 k-points) to 65 s (1,536 k-points) on 4 vCPUs (Intel Xeon), summing to 3.3 min.", "PBEsol single point, 24 runs: from 13 s (8 atoms, 768 k-points) to 60 s (16 atoms, 384 k-points) on 16 vCPUs (Intel Xeon), summing to 11 min.", "PBEsol relaxation (4 atoms, 486 k-points, 5 steps): 7 s on 4 vCPUs (Intel Xeon).", "PBEsol single point with band energies, 2 runs (4 atoms, 600 k-points): 4 s (bands at 3 k-points) and 18 s (bands at 218 k-points) on 4 vCPUs (Intel Xeon).", "PBEsol DFPT permittivity and Born charges with their ground state (4 atoms, 1,008 k-points, 3,240-point non-uniform k-mesh for the field's response in a reduced basis): 56 s on 4 vCPUs (Intel Xeon).", "phonopy, phonon spectrum and thermal properties from given force constants (4 atoms): 2 s on 4 vCPUs (Intel Xeon).", "phonopy, phonon dispersion from given force constants (4 atoms): 1 s on 4 vCPUs (Intel Xeon).", "Together these used 3.2 vCPU-hours."]}}